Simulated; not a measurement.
{"formula": "MnSnO4", "space_group": "I-4m2", "property": "lattice thermal conductivity", "of": {"temperature_K": 300}, "method": {"name": "the phonons' Boltzmann equation with three-phonon, four-phonon and isotope scattering but none by electrons or spins, and wave-like tunnelling between branches, on forces from r²SCAN+U", "program": "The DFT code, phono3py 4.13 and FourPhonon 1.3, with our own scripts for the force constants", "known_error": "In our test of r²SCAN near 300 K on 44 crystals that are bonded in three dimensions, it lay typically 13% above single crystals' measured values and 50% above polycrystals', and one in ten was off by a factor of 2. None of those was a metal or a magnet, or held hydrogen."}, "notes": ["The conductivity is a mean over directions, for the perfect lattice as it is at 0 K, whether or not that survives to this temperature.", "The force constants were fitted to the forces in 156 randomly displaced supercells, without the long-range forces of Born charges, which need a gap.", "The forces are those of the ferromagnetic state that was calculated, at 0 K. Heat that the spins carry is left out, and so is their scattering of phonons. That scattering would lower the lattice's part, above all where the spins are disordered.", "The strongest bonds set the cubic forces' share, which says little of a loosely held atom.", "The carriers' medians are weighted by the heat that each mode carries, and that of the free path needn't be the product of the other two. These medians follow whichever modes still carry the heat, so more scattering can raise them.", "Branches are counted from the lowest at each wavevector.", "The phonons' mesh has 2,250 wavevectors, and a listed mode's share of the heat is that of all its equivalent wavevectors together. The modes nearest Γ also stand for the longer waves that the mesh misses, so their shares, and those of the lowest frequencies, depend on the mesh.", "Tunnelling between branches is in the conductivity, and is left out of the shares of the heat and of the medians.", "The crystal is taken as perfectly ordered, and any mixing of its elements on one kind of site, as in a solid solution, would usually lower the conductivity, and greatly if their masses differ widely.", "An element's sites are numbered in the order in which the structure lists them.", "The heat capacity and the diffusivity too are the vibrations' alone.", "The supercells' electrons are smeared by 0.2 eV, which weakens any anomaly that comes from the Fermi surface.", "Wavevectors q are in the reciprocal axes of the conventional cell.", "The values leave out spin–orbit coupling.", "The remaining notes are on the crystal's structure and ground state.", "r²SCAN+U can choose the wrong magnetic order, or give one to a crystal that really has none."], "caution": "Some of these results are doubtful; see the notes after them.", "values": {"conductivity_W_per_m_K": 14, "conductivity_by_axis_W_per_m_K": {"a": 16, "b": 16, "c": 10}, "isotopically_pure_conductivity_W_per_m_K": 14, "conductivity_in_100_nm_grains_W_per_m_K": 9.3, "conductivity_by_axis_within_one_100_nm_grain_W_per_m_K": {"a": 11, "b": 11, "c": 5.7}, "frequency_below_which_heat_is_carried_in_100_nm_grains_cm-1": {"50%": 106, "90%": 268}, "percent_of_heat_by_the_lowest_three_branches_in_100_nm_grains": 70, "lattice_thermal_diffusivity_mm2_per_s": 5.5, "isochoric_heat_capacity_MJ_per_m3_K": 2.54, "heat_carriers": {"median_free_path_nm": 38, "median_speed_km_per_s": 3.3, "median_lifetime_ps": 9.7, "percent_of_heat_capacity_that_carries_half_the_heat": 2.2}, "frequency_below_which_heat_is_carried_cm-1": {"50%": 90, "90%": 241}, "percent_of_heat_by_frequency_cm-1": {"0 to 50": 23, "50 to 100": 37, "100 to 150": 17, "150 to 200": 7, "200 to 250": 6, "250 to 300": 5, "over 300": 4}, "percent_of_heat_by_branch": {"1": 31, "2": 27, "3": 22, "4": 4, "5": 4, "6": 3, "7 to 18": 10}, "modes_that_carry_the_most_heat": [{"branch": 3, "at": "q = (0, 0, 1/5)", "equivalent_wavevectors": 2, "frequency_cm-1": 45, "speed_km_per_s": 6.6, "lifetime_ps": 120, "percent_of_heat": 4.3}, {"branch": 2, "at": "q = (1/15, 0, 0)", "equivalent_wavevectors": 4, "frequency_cm-1": 17, "speed_km_per_s": 2.9, "lifetime_ps": 250, "percent_of_heat": 2.6}, {"branch": 3, "at": "q = (1/15, 0, 1/5)", "equivalent_wavevectors": 8, "frequency_cm-1": 59, "speed_km_per_s": 6.7, "lifetime_ps": 23, "percent_of_heat": 2.5}, {"branch": 1, "at": "q = (1/15, 0, 0)", "equivalent_wavevectors": 4, "frequency_cm-1": 16, "speed_km_per_s": 3.0, "lifetime_ps": 150, "percent_of_heat": 1.8}, {"branch": 1, "at": "q = (1/15, 0, 1/5)", "equivalent_wavevectors": 8, "frequency_cm-1": 26, "speed_km_per_s": 2.9, "lifetime_ps": 78, "percent_of_heat": 1.6}, {"branch": 2, "at": "q = (1/15, 0, 1/5)", "equivalent_wavevectors": 8, "frequency_cm-1": 34, "speed_km_per_s": 3.7, "lifetime_ps": 40, "percent_of_heat": 1.4}, {"branch": 1, "at": "q = (1/15, 1/15, 1/5)", "equivalent_wavevectors": 8, "frequency_cm-1": 36, "speed_km_per_s": 3.4, "lifetime_ps": 54, "percent_of_heat": 1.4}, {"branch": 3, "at": "q = (1/15, 1/15, 1/5)", "equivalent_wavevectors": 8, "frequency_cm-1": 68, "speed_km_per_s": 6.3, "lifetime_ps": 16, "percent_of_heat": 1.4}], "heat_capacity_weighted_anharmonic_linewidth_percent_of_frequency": 2.1, "cubic_forces_at_classical_thermal_displacements_percent_of_harmonic": 14, "four_phonon_percent_of_heat_carrying_phonons_scattering": 8, "tunnelling_percent_of_conductivity": 2}, "structure": {"cell": {"a": 3.843, "c": 9.793}, "sites": [["Mn", "2a", 0, 0, 0], ["Sn", "2c", 0, 0.5, 0.25], ["O", "4e", 0, 0, 0.1922], ["O", "4f", 0, 0.5, 0.0362]], "relaxed_in": "r²SCAN+U (U = 1.7 eV on Mn)", "starting_structure": "a calculated one from the Alexandria database"}, "ground_state": {"method": "r²SCAN+U", "program": "dft", "energy_above_hull_meV_per_atom": 147, "magnetic_order": "ferromagnetic", "kind_of_order_is_decided_in_this_method": false}, "notes_on_the_results": {"notes": ["In r²SCAN+U the crystal has no gap, or one of under 0.1 eV. Heat that electrons carry, which is most of a good metal's, is left out, and so is their scattering of phonons. In our test, InAs, InSb and black phosphorus, whose calculated gaps are under 0.1 eV, came within 13% of their measured conductivities. Cu, TiC and θ-TaN came within 15% of the lattice's part in published calculations that have that scattering, but W was 4 times as high. Al was about 2 to 3.5 times as high as published even without it. TiN, HfN, TaC and NbC, which were checked for their high values, were 4 to 9 times as high as published lattice parts.", "The conductivity would be 10% higher without four-phonon scattering, and 2% lower in the relaxation-time approximation.", "Our own correction for the longest sound waves, which phono3py's mesh samples poorly, gives 9% of the conductivity.", "The grains' walls are taken to scatter every phonon. The conductivity in grains includes 0.28 W/(m K) of tunnelling, which was calculated again with the walls' scattering added to the modes' widths. The values by axis within one grain include tunnelling.", "By the fitted force constants, the lowest optical mode at Γ is 152 cm⁻¹, moving the atoms mostly perpendicular to c, with 55% of its kinetic energy on Mn, 25% on Sn and 20% on O (16% on O1); and the lowest mode of the waves that double the cell, at the zone-boundary point q = (0, 0, 1), is 67 cm⁻¹, moving the atoms mostly perpendicular to c, with 65% of its kinetic energy on Sn, 24% on O (13% on O2 and 11% on O1) and 10% on Mn. A mode can be low because its atoms are heavy, so these shares needn't show which atom is held most loosely.", "A separate calculation of its harmonic spectrum, by frozen waves, found no imaginary mode at its own wavevectors.", "The remaining notes are on the crystal's structure and ground state.", "The crystal lies 147 meV per atom above another structure of this formula, one from our own calculations in space group Pbcn.", "The magnetic order is undecided, since the lowest states are too close to rank with confidence.", "The crystal comes out as a metal with its U, which suits insulators: a U favours moments, and an order of charges or orbitals that would open a gap can be missed."]}, "run_times": {"this_property": ["Drawing of randomly displaced supercells: 1 s on 4 vCPUs (AMD EPYC).", "r²SCAN+U single point, 160 runs (spin-polarised): from 12 s (18 atoms, 75 k-points) to 4.0 min (30 atoms, 108 k-points) on 16 vCPUs, summing to 2.0 h.", "phono3py and FourPhonon, phonon Boltzmann transport with three-phonon scattering and randomly sampled four-phonon processes, after a fit of force constants to given forces (6 atoms, 2,250 three-phonon q-points): 3.2 min on 16 vCPUs (AMD EPYC).", "Together these used 33 vCPU-hours."]}}